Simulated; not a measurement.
{"material": "amorphous Sb₃₁Ge₅Te₄₁S₂₃", "family": "selector and phase-change alloys", "design": {"base": "Te", "second": "Sb", "second_percent": 31, "third": "S", "third_percent": 23, "fourth": "Ge", "fourth_percent": 5}, "nominal_atomic_percent": {"Ge": 5.0, "S": 23.0, "Sb": 31.0, "Te": 41.0}, "method": "A learned potential (a NEP) cooled 6 melts of about 100 atoms (starting temperature 1200 K) at 0.7 K/ps, under 0.3 GPa, and another, PET-MAD, annealed them. r²SCAN+rVV10 then relaxed each glass's atoms and volume at 0 K. The melts were cooled under a load, which was chosen to bring six trial glasses near their measured densities. So fast a quench leaves more disorder than a real glass has, and the composition may really crystallise or unmix. VASP then calculated the cells in r²SCAN+rVV10 at one k-point, without spin. A cell counts as relaxed if no force is over 0.15 eV/Å. A learned potential proposes how the ions follow a strain or a field, and directions in which it slides are pinned. That can leave one cell's modulus a fifth too high. The moduli are Voigt's averages, an upper bound. Neighbours are counted within 0.4 Å of the sum of their covalent radii but not across four-membered rings, and their means are over the atoms. The mean bond length averages each kind of bond's median. The formation energy is from the elements' crystals and molecules, whose runs had their own cutoff and k-meshes, with no correction. The electrons' responses are plain r²SCAN's. The spectrum is of independent electrons on a finer mesh, with the empty bands raised by HSE06's shift. Tauc's line is fitted where α is 100,000 to 400,000 per cm. The index is at 1550 nm, from that spectrum alone. The index leaves out the defects' absorption, below the Tauc gap or under 0.25 eV in r²SCAN. A nearly gapless cell's index can be a fifth from the others'.", "check_against_measurements": {"summary": "Against measurements on chalcogenide films and glasses, this method's mean error, and its root-mean-square error in a change, were: density 3% low and 4% (32 cases, and 1 with no value); Young's modulus 14% low and 20% (32 cases); index 7% high and 11% (18 cases); dielectric constant κ 4% high and 24% (8 cases, and 2 with no value); Tauc gap 22% low and 29% (27 cases). Over amorphous materials of all sorts, they were 1% high and 2% for 50 bond lengths, and 1% high and 13% for 53 coordination numbers. Between like materials the Tauc gap did no better than predicting no change. There were too few cases to judge dielectric constant κ. No formation energy or thermal conductivity was compared.", "properties": {"density": {"bar": "met", "least_change_taken_as_resolved": "10%"}, "Young's modulus": {"bar": "missed, with an error in a change of 20%, against a bar of 13% and 44% for predicting no change", "least_change_taken_as_resolved": "22%"}, "refractive index": {"bar": "missed, with an error in a change of 11%, against a bar of 3.5% and 22% for predicting no change", "least_change_taken_as_resolved": "13%"}, "mean bond length": {"bar": "missed, with an error in a change of 2.7% among films, against a bar of 2% and 22% for predicting no change", "least_change_taken_as_resolved": "4%"}, "mean coordination number": {"bar": "missed, with an error in a change of 13% (15% among films), against a bar of 10% and 69% for predicting no change", "least_change_taken_as_resolved": "17%"}}, "failed": {"Tauc gap, between like materials": "an error in a change of 29%, against a bar of 9% and 24% for predicting no change"}}, "remarks": ["Tauc's line is fitted to the cells' mean r²SCAN spectrum of independent electrons, raised by that much, where α is 100,000 to 400,000 cm⁻¹."], "caution": "Some of these results are doubtful; see the notes after them.", "density_g_per_cm3": {"mean": 5.197, "standard_error": 0.029, "cells": 6}, "youngs_modulus_gpa": {"mean": 22.458, "standard_error": 0.953, "cells": 6}, "refractive_index": {"mean": 4.122, "standard_error": 0.124, "cells": 4}, "static_dielectric_constant": {"mean": 35.177, "standard_error": 1.512, "cells": 3}, "tauc_gap_ev": {"mean": 0.871, "standard_error": 0.104, "cells": 4}, "mean_coordination": {"mean": 2.593, "standard_error": 0.014, "cells": 6}, "mean_bond_length_angstrom": {"mean": 2.711, "standard_error": 0.003, "cells": 6}, "formation_energy_ev_per_atom": {"mean": -0.071, "standard_error": 0.002, "cells": 6}, "reuss_lower_bound_on_youngs_modulus_gpa": 20.315, "neighbours": {"Ge": {"Ge": {"number": 0.067, "median_distance_angstrom": 2.462}, "S": {"number": 1.9, "median_distance_angstrom": 2.243}, "Sb": {"number": 0.033, "median_distance_angstrom": 2.767}, "Te": {"number": 1.9, "median_distance_angstrom": 2.627}}, "S": {"Ge": {"number": 0.413, "median_distance_angstrom": 2.243}, "Sb": {"number": 1.594, "median_distance_angstrom": 2.503}, "Te": {"number": 0.029, "median_distance_angstrom": 2.437}}, "Sb": {"S": {"number": 1.183, "median_distance_angstrom": 2.503}, "Sb": {"number": 0.032, "median_distance_angstrom": 2.953}, "Te": {"number": 2.054, "median_distance_angstrom": 2.902}}, "Te": {"Ge": {"number": 0.232, "median_distance_angstrom": 2.627}, "Sb": {"number": 1.553, "median_distance_angstrom": 2.902}, "Te": {"number": 0.431, "median_distance_angstrom": 2.803}}}, "spectrum": {"note": "Near and below the gap it includes the defect states that so fast a quench leaves.", "photon_energy_ev": [0.4, 0.9, 1.4, 1.9, 2.4, 2.9, 3.4, 3.9], "epsilon_2": [0.142, 1.888, 6.173, 12.127, 16.063, 16.577, 15.349, 12.943]}, "notes_on_the_results": {"remarks": ["Cell 4 gave no response to a field. The electrons didn't reach self-consistency.", "Cell 3's response to a field is kept, but is doubtful. Its gap in r²SCAN is under 0.25 eV on the spectrum's finer mesh, and defect levels often inflate such a cell's ε∞, which here is 15.6.", "Where a cell's gap on that mesh is over 0.25 eV, ε∞ is 16.0, 14.7.", "HSE06's highest filled and lowest empty levels at Γ, which may be a defect's, lie 1.02, 0.97, 0.54, 1.08 eV apart in the cells. It puts the six levels on each side of the gap 0.32 eV further apart, on average, than r²SCAN does.", "The cells' own indices are 4.385, 3.980, 4.256, 3.845, and those cells' mean density is 5.180 g/cm³."]}, "run_times": ["melt and quench on a learned NEP in LAMMPS, and an anneal on PET-MAD-S 1.6, 6 runs (97 to 103 atoms): 1,047 to 1,286 s each on 4 vCPUs (AMD EPYC).", "r²SCAN+rVV10 relaxation in VASP, 6 runs (97 to 103 atoms): 857 to 3,002 s each on 16 vCPUs (AMD EPYC, Intel Xeon).", "r²SCAN response to a field in VASP, 3 runs (97 to 103 atoms): 3,262 to 5,813 s each on 16 vCPUs (AMD EPYC, Intel Xeon).", "r²SCAN+rVV10 force constants in VASP, 3 runs (97 to 103 atoms): 706 to 982 s each on 16 vCPUs (AMD EPYC).", "r²SCAN+rVV10 elastic constants in VASP, 6 runs (97 to 103 atoms): 1,009 to 2,433 s each on 16 vCPUs (AMD EPYC, Intel Xeon).", "HSE06 levels in VASP, 4 runs (97 to 103 atoms): 150 to 247 s each on 16 vCPUs (AMD EPYC, Intel Xeon).", "r²SCAN optical spectrum in VASP, 4 runs (97 to 103 atoms): 790 to 1,033 s each on 16 vCPUs (AMD EPYC).", "r²SCAN response to a field in VASP, with no result: 9,114 s on 16 vCPUs (AMD EPYC)."]}